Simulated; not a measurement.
{"formula": "VCuSn4", "space_group": "P4/mcc", "property": "magnetic ordering temperature, exchange couplings and magnons", "method": {"name": "r²SCAN linear response, with a classical Monte Carlo", "program": "The DFT code and UppASD 6.0.2"}, "notes": ["The spins are turned slightly, with all the electrons free to relax, and the energy is mapped on E = −Σ J e·e over pairs of unit vectors, so a positive J favours parallel spins.", "The Curie–Weiss temperature is much rougher than an ordering temperature, and can have the wrong sign where couplings compete.", "A coupling's neighbours are the number of such pairs that an atom of its first site has, on average.", "The values leave out spin–orbit coupling.", "The remaining notes are on the crystal's structure and ground state.", "r²SCAN puts grey tin, the reference for Sn, about 0.1 eV per atom too far below white tin, the metal (against the real difference in Mehl et al., arXiv:2010.07168). So a metal's formation energy can be about 0.1 eV too high for each Sn atom, as our fit to measured intermetallics also finds, with a wide scatter. That changes its energy above the hull only where elemental Sn is a competing phase."], "caution": "Some of these results are doubtful; see the notes after them.", "values": {"neel_temperature_K": 858, "mean_field_temperature_K": 1250, "curie_weiss_temperature_K": -903, "model_keeps_the_order": true, "magnon_bandwidth_meV": 418, "fastest_magnon_speed_km_per_s": 160, "mean_spins_with_what_they_induce_μB": {"V": 1.69}, "chief_couplings": [{"pair": "V–V", "distance_Å": 2.72, "neighbours": 2, "spins": "opposed", "J_meV": -96.2}, {"pair": "V–V", "distance_Å": 5.43, "neighbours": 2, "spins": "parallel", "J_meV": 11.0}, {"pair": "V–V", "distance_Å": 7.26, "neighbours": 8, "spins": "opposed", "J_meV": -10.8}, {"pair": "V–V", "distance_Å": 8.65, "neighbours": 8, "spins": "parallel", "J_meV": 1.2}, {"pair": "V–V", "distance_Å": 9.9, "neighbours": 8, "spins": "opposed", "J_meV": -2.0}]}, "structure": {"cell": {"a": 6.735, "c": 5.432}, "sites": [["V", "2a", 0, 0, 0.25], ["Cu", "2c", 0.5, 0.5, 0.25], ["Sn", "8m", 0.1568, 0.337, 0]], "relaxed_in": "r²SCAN", "starting_structure": "a calculated one from the Alexandria database"}, "ground_state": {"method": "r²SCAN", "program": "dft", "energy_above_hull_meV_per_atom": 115, "magnetic_order": "antiferromagnetic"}, "notes_on_the_results": {"notes": ["The state that began with all its spins parallel has lost its moments, and lies 46 meV per spin above this order in r²SCAN, which is far less than parallel spins do in the model. So its spins don't follow the model, and none of these values can be relied on.", "In this calculation it is a metal.", "All of one atom's couplings add up to: V +323 meV. In such a sum each counts as positive where it favours this order. The model fades them out between 12 and 24 Å, and each sum is of the faded ones, though the chief couplings are given whole. In the model, parallel spins lie 278 meV per spin above this order, with the structure held.", "In the model this order is stable against every small turn, so no spiral, canting or other order lies lower.", "The magnons are from linear spin-wave theory without anisotropy. The higher magnons would be broadened by the electrons' spin flips.", "The response is on a k-mesh of 432 points, with a smearing of 0.1 eV.", "A metal's distant couplings converge slowly. In our test on 142 metals of up to 16 atoms, by the force theorem, a k-mesh 1.5 times as fine, with the couplings faded out by 36 Å, changed the mean-field temperature by a median 1%. It changed those stiffnesses and magnon speeds that we would give as values by a median 3%, and one in ten by over 14%, and it reversed the order's stability against small turns in 9 of the metals.", "The remaining notes are on the crystal's structure and ground state.", "Only some starts reach its moments, and DFT often gives such a metal moments that the real one lacks, so this one's may not be real."]}, "run_times": {"this_property": ["r²SCAN single point (12 atoms, 72 k-points, spin-polarised, light settings): 14 s on 4 vCPUs (AMD EPYC).", "r²SCAN single point with exchange couplings (12 atoms, 432 k-points, spin-polarised): 6.5 min on 16 vCPUs (Intel Xeon).", "UppASD, classical Heisenberg Monte Carlo temperature scan with the model's ground state and spin waves (2 spins and 468 couplings per cell, supercells of some thousands of spins): 4.8 min on 2 vCPUs (AMD EPYC).", "Together these used 1.9 vCPU-hours."]}}